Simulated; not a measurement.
{"formula": "Mg2Ir2In", "space_group": "P4/mbm", "property": "orbital make-up of the electronic states", "method": {"name": "r²SCAN, with Löwdin's projections of the states", "program": "our DFT code", "known_error": "In our tests on 61 crystals, our DFT code and VASP agreed within 0.05 eV on a centre and 1 point on a share nine times in ten, but another choice of orbitals often changes a share by 10 to 60% of itself, and typically moves a centre by 0.1 eV, or by 0.3 for an early metal's d and 0.7 for a metal's p."}, "notes": ["Our DFT code projects the states on free atoms' orbitals, made orthogonal by Löwdin's method, and our own script averages over energy, so counts and shares are approximate.", "A shell's centre is the mean energy of the middle 80% of its filled states, over all its element's atoms, and its marks are the means around their 10% and 90% points. Its count includes its share of the bonds, so a formally empty shell has one too.", "Energies are from the Fermi level, and states are counted down to −12 eV, or −17 for In 5s and In 5p. A shell may have gaps between its marks, so its centre is a mean and needn't be a level. Weight in a distant band can pull a mark far out, and the centre too.", "Densities of states are of both spins, and are converged to about 5%, except beside narrow peaks and in dips. Those at the Fermi level are averaged over about 0.1 eV, so beside a steep edge they take in its tail.", "The rest of the states lies in shells that aren't named, such as most elements' outer s, or in no orbital, as between the atoms. Most metals' empty p shells aren't projected on, so their neighbours' counts and shares take in part of that weight.", "These states are calculated without spin–orbit coupling, which would split In 5p and Ir 5d."], "structure": {"cell": {"a": 6.671, "c": 4.111}, "sites": [["Mg", "4g", 0.1625, 0.6625, 0], ["Ir", "4h", 0.3679, 0.8679, 0.5], ["In", "2b", 0, 0, 0.5]], "relaxed_in": "r²SCAN", "starting_structure": "a calculated one from the Alexandria database"}, "values": {"filled_shells": {"Ir 5d": {"electrons_per_atom": 8.4, "centre_eV": -2.93, "lower_mark_eV": -4.7, "upper_mark_eV": -1.2}, "In 5s": {"electrons_per_atom": 1.3, "centre_eV": -6.88, "lower_mark_eV": -8.7, "upper_mark_eV": -3.5}, "In 5p": {"electrons_per_atom": 2.5, "centre_eV": -3.91, "lower_mark_eV": -6.5, "upper_mark_eV": -1.8}}, "states_at_the_fermi_level_per_eV_per_atom": 0.18, "mean_states_per_eV_per_atom_in_ranges_from_the_fermi_level": {"−1.5 to 0 eV": 0.53, "−0.3 to 0 eV": 0.14, "0 to 0.3 eV": 0.39, "0 to 1.5 eV": 0.48}, "shares_at_the_fermi_level_percent": {"Ir 5d": 46, "In 5p": 22, "In 5s": 1, "the rest": 30}, "states_at_the_fermi_level_per_eV_per_atom_of_its_element": {"Ir 5d": 0.21, "In 5s": 0.01, "In 5p": 0.2}}, "ground_state": {"method": "r²SCAN", "program": "our DFT code", "energy_above_hull_meV_per_atom": 79, "magnetic_order": "none"}, "notes_on_the_results": {"notes": ["Within 1.5 eV of the Fermi level the density of states, per eV and atom and averaged over about 0.1 eV, is highest (1.23) at −1.35 eV. It stays above half of that from −1.63 to −0.88 eV, which reaches beyond those 1.5 eV. Within 1.5 eV of the Fermi level it is lowest (0.099) at −0.40 eV.", "The remaining notes are on the crystal's structure and ground state.", "Spin–orbit coupling takes the ground state's density of states at the Fermi level from 0.18 to 0.22 per eV per atom."]}, "run_times": {"this_property": ["Our DFT code, r²SCAN single point with density of states (10 atoms, 324 k-points, 1,600-point k-mesh for the density of states): 18 s on 16 vCPUs (AMD EPYC)."]}}